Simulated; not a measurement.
{"material": "amorphous Al₅₇Si₂₃K₂₀ oxide", "nominal_atomic_percent": {"Al": 23.6, "K": 8.28, "O": 58.59, "Si": 9.52}, "how_its_cells_were_made": "The learned potential PET-MAD-S 1.6 cooled 6 melts of about 100 atoms (starting temperature 3900 to 4300 K) at 85 to 95 K/ps, with its pressure corrected to DFT's, to 45% of their starting temperature, and then to 300 K in a few ps. VASP, in r²SCAN+rVV10 without spin, then relaxed each glass's atoms and volume at 0 K. Springs kept the hot anions from pairing. So fast a quench leaves more disorder than a real glass has, and the composition may really crystallise or unmix.", "cell": "Number 6 of 6. One cell's values scatter about the glass's.", "atoms_in_the_cell": {"Al": 23, "K": 9, "O": 57, "Si": 9}, "structure": {"method": "A learned potential's quench, last relaxed in r²SCAN+rVV10 by our DFT code.", "cubic_cell_side_angstrom": 11.012, "positions_angstrom": {"Al": [[1.56, 4.74, 5.38], [5.36, 2.88, 6.55], [5.93, 7.17, 3.43], [8.76, 3.1, 2.28], [7.41, 1.68, 0.67], [3.27, 7.54, 9.12], [8.23, 10.15, 2.22], [2.45, 8.9, 0.89], [4.39, 4.46, 4.65], [0.84, 10.27, 7.35], [7.84, 0.05, 5.35], [6.12, 9.78, 4.21], [0.25, 8.45, 9.74], [4.83, 4.79, 9.6], [0.12, 8.59, 2.04], [0.98, 7.24, 7.12], [8.65, 7.1, 2.21], [3.9, 5.87, 7.3], [10.48, 0.52, 3.49], [5.84, 1.82, 3.5], [5.69, 8.61, 6.59], [0.53, 2.66, 1.58], [9.71, 3.13, 10.18]], "K": [[8.4, 10.24, 9.15], [8.23, 5.09, 5.65], [2.48, 8.98, 4.49], [1.68, 3.63, 8.88], [3.1, 5.66, 1.86], [9.41, 8.09, 5.35], [1.34, 0.46, 10.14], [2.68, 1.61, 4.77], [5.58, 9.69, 0.17]], "O": [[9.59, 2.88, 6.56], [7.21, 9.45, 5.58], [3.48, 1.95, 0.27], [6.03, 1.5, 10.7], [0.25, 10.07, 3.01], [10.0, 7.28, 9.85], [6.27, 0.52, 4.59], [5.15, 5.77, 3.96], [4.5, 3.14, 9.21], [7.0, 2.94, 7.11], [9.19, 4.53, 3.14], [5.42, 3.02, 4.7], [0.19, 5.45, 4.57], [1.56, 7.68, 8.75], [4.41, 1.29, 2.68], [3.46, 8.27, 10.64], [4.09, 0.51, 9.23], [7.85, 6.17, 0.99], [8.81, 2.17, 9.01], [8.21, 5.79, 8.6], [6.46, 7.29, 10.09], [0.61, 4.34, 2.1], [0.07, 1.33, 4.89], [6.93, 7.74, 7.47], [10.5, 6.35, 7.42], [8.15, 0.14, 0.81], [10.12, 1.96, 2.45], [8.53, 3.07, 0.51], [3.39, 5.71, 9.08], [6.61, 9.64, 2.59], [4.39, 4.41, 6.46], [0.73, 9.02, 0.31], [10.95, 9.83, 8.78], [4.31, 1.54, 6.83], [5.46, 5.11, 0.15], [4.2, 7.63, 7.5], [5.54, 7.26, 1.68], [7.16, 2.28, 2.43], [2.75, 4.26, 4.22], [0.18, 2.53, 10.9], [1.82, 1.64, 2.18], [2.6, 10.54, 7.29], [1.13, 3.31, 6.31], [8.32, 0.67, 6.86], [0.37, 1.0, 7.39], [0.71, 8.79, 6.35], [5.23, 10.13, 7.31], [10.31, 4.61, 9.47], [10.4, 6.75, 2.47], [5.14, 8.4, 4.71], [5.73, 5.52, 8.27], [1.87, 7.98, 2.25], [2.19, 6.03, 6.51], [3.12, 10.5, 1.24], [8.81, 10.95, 3.83], [7.66, 7.12, 3.65], [9.24, 8.75, 1.84]], "Si": [[10.68, 5.23, 3.06], [6.34, 6.43, 0.53], [6.85, 6.64, 8.62], [3.21, 1.05, 1.63], [8.4, 2.19, 7.45], [9.81, 6.02, 8.87], [0.03, 2.12, 6.29], [4.59, 1.8, 10.09], [4.05, 0.15, 7.62]]}}, "density": {"method": "The volume that VASP's r²SCAN+rVV10 gave after the learned potential's quench.", "known_error": "It was 4% from the measured density (root mean square) in 45 oxide glasses and dense films.", "g_per_cm3": 2.66}, "thermal_conductivity": {"method": "Calculated by the harmonic theory of Allen and Feldman, in r²SCAN+rVV10 without spin, by our plane-wave PAW DFT code. That relaxed the cell's atoms again at its volume, to 0.003 eV/Å, and found its force constants by perturbation theory, at 500 eV and Γ. They were interpolated to 4×4×4 wavevectors, with the long-ranged forces of the Born charges. A mode's diffusivity sums its couplings to the others by the heat flux, and we gave that sum's delta function a Gaussian's standard deviation of 1.4 meV, which is four spacings of the lower half of the modes. The modes have Bose–Einstein statistics, and the structure is frozen at every temperature. Anharmonicity, the long free paths of sound waves, any electrons' heat and a film's interfaces are left out.", "known_error": "It usually reads low, and it failed its check on films. For about 55 bulk oxide glasses at room temperature, it gave a median 0.8 of the measured value, and 0.65 to 1.1 for eight in ten. About a quarter of those were measured as diffusivities, which we multiplied by our own heat capacities. For 19 oxide and nitride films the median was 0.8 too, but that range was 0.5 to 1.6, and it predicted the changes between one laboratory's films no better than assuming none. In–Zn and In–Ga–Zn oxides read 0.45 to 0.75, and no oxide of Hf or Zr could be checked. Other temperatures are nearly unchecked, and the cold values can be much lower still, as Si₃N₄'s was at 100 K.", "at_300_k_w_per_m_k": 0.975, "along_x_y_and_z_at_300_k_w_per_m_k": [0.998, 1.03, 0.897], "by_temperature_w_per_m_k": {"100 K": 0.474, "150 K": 0.669, "200 K": 0.806, "250 K": 0.904, "300 K": 0.975, "400 K": 1.07, "500 K": 1.12, "600 K": 1.16}}, "dielectric_response": {"method": "Perturbation theory in r²SCAN+rVV10 by our DFT code, on a shifted 2×2×2 mesh, with the ions' part from the harmonic modes at Γ. One soft mode can dominate that part in a cell.", "known_error": "These weren't themselves checked against measurements. In 356 oxide cells both constants were a median 2% above those of a method in VASP, whose static constant erred by about 25% against measured oxides. That one was 1.6 to 1.8 times too high for five of nine films with much La or Zr, and only 0.4 to 0.6 of the four highest measured constants, those of Nb₂O₅, SrTa₂O₆, LaLuO₃ and a bismuth borate.", "electronic_dielectric_constant": 2.46, "static_dielectric_constant": 6.8, "mean_born_charges_e": {"Al": 2.58, "K": 1.18, "O": -1.72, "Si": 3.09}}, "run_times": ["r²SCAN+rVV10 relaxation, perturbation theory with a field and Allen–Feldman sums in our DFT code (98 atoms): 463 s on 16 vCPUs (AMD EPYC)."]}